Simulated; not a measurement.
{"film": "amorphous In–Ga–Zn oxide (In:Ga:Zn = 2:1:2)", "defect": "one added H", "method": "Plane-wave PAW DFT in VASP 6.6.1, with the potentials In_d, Ga_d_GW, Zn, O and H, at 450 eV, in a periodic amorphous cell of about 72 metal atoms, made self-consistent at the one k-point (¼, ¼, ¼). Each run begins with a rough one in PBEsol, which in a charged cell gives a BRMIX warning, as it starts from neutral atoms. Every run is a single point at a structure that r²SCAN relaxed in our DFT code, in a cell that a learned potential had quenched. A defect's structure is a minimum from a search about one site. It needn't be the lowest there, nor its charge the stable one. The cell has one defect for about 100 O, and a uniform background cancels any charge. Its O are matched to the perfect film's by the least movement, which also names any vacant site, and a distance from the defect is from the nearest of that site and its H. r²SCAN and LAK are meta-GGAs, and HSE06 is a screened hybrid. A shift is a core electron's binding energy, as XPS sees it, less its element's mean in the perfect cell. An initial-state shift has no hole, and is that of the depth of r²SCAN's 1s level, for the metals too. A shift with the hole comes from the cost in total energy of taking an electron from one atom's O 1s, In 3d, Ga 2p or Zn 2p shell and out of the cell, while the valence electrons relax, without spin, and the atoms and the other core electrons are held. That cost less the 1s level's depth is set against its mean over eight O, or two atoms of that metal, drawn at random from the perfect cell, and the difference is added to the initial-state shift. A defect's cell is aligned with the perfect one on the levels of the half of the atoms that lie furthest from the defect. The atoms described are any hydroxyl's O, the nearest metal to any H on metal and, where electrons are trapped, the nearby metal or pair of metals whose spheres gain most s electrons in r²SCAN. Beside an H, those must also match the metals that hold the electrons in our DFT code. If that leaves no O or no metal, the most changed one is added, which is that within 4 Å whose 1s level the defect moves most, up or down. In, Ga and Zn count as bonded to O within 2.65, 2.35 and 2.5 Å, and to H within 2.45, 2.2 and 2.25, and H to O within 1.3.", "film's_making": "The film is modelled by 7 cubic, periodic and stoichiometric cells of 161 atoms, with no surface and no hydrogen of their own. A learned potential cooled each from a melt, at 10 K/ps from 1,900 to 700 K, at no pressure. 1 more of this film's cells was dropped for beginning to crystallise. r²SCAN relaxed the cells to zero pressure, though a cube keeps a shear stress of about 1 GPa, and aged them: it put a vacancy (neutral, and +2) or a proton at each O, or a hydride beside each metal atom, relaxed, undid that and relaxed again, and kept any form that was over 0.04 eV lower with no O–O or metal–metal bond. A wider search can still find lower ones. A sputtered or ALD film isn't made so, and its structure may differ.", "known_errors": "An initial-state shift can have the wrong sign beside a defect: in our first 450 or so defects, r²SCAN's hole added 0.4 to 1.0 eV at a hydroxyl, and took 0.3 to 1.0 eV from a metal with trapped electrons, 0.2 ± 0.1 from a hydride's metal and 0.1 ± 0.2 from an O beside a vacancy. Beside a charged defect that was alone, with no free carriers, the shifts would be roughly 0.2 eV higher for each positive charge and lower for each negative one, which can be 100% of them, and that isn't added. The few drawn atoms leave the zero of the shifts with a hole unsure by about 0.04 eV, or 8% of a shift of 0.5 eV. In five defects' cells, a cutoff of 600 eV or four k-points moved r²SCAN's shifts by at most 0.01 eV, or 2% of their mean size. Between gases, such shifts were within about 5% of those of PySCF with all electrons, though each metal had only two or three gases. No larger cell was tried, and no second code has repeated a film.", "lab_check": "Against hydroxyls' measured O 1s shifts in eight crystalline hydroxides and oxyhydroxides, r²SCAN's were 14% (0.16 eV) off on average, mostly too small, which passes our bar of 25%. LAK's and HSE06's were 12% off. In amorphous InGaZnO₄, ZnGa₂O₄ and ZnAl₂O₄, seven separations of O 1s from a metal's line, less the same in that metal's own oxide, were 92% (0.23 eV) off in r²SCAN, which misses that bar, though the sources themselves scatter by 0.1 to 0.3 eV. The shifts of metal–metal bonds in GaSe and InSe had the right sign and were 33% too small, but are too few for a test. No shift at a vacancy or a hydride was checked.", "series": "XPS shifts: added H atoms in amorphous In–Ga–Zn oxide (In:Ga:Zn = 2:1:2)", "cell": {"name": "cell 3, site 75", "atoms_with_no_defect": "In28 Ga14 Zn28 O91", "side_Å": 12.62, "film's_density_g/cm³": 6.03}, "charge": "−1", "hydrogen_is": "H on metal", "atoms_within_4_Å_of_the_defect_or_described_below,_by_their_numbers_in_this_cell,_xyz_in_Å": "H 161: 0.00 0.00 0.00; Ga 34: -0.67 0.16 -1.44; Ga 29: 1.77 -0.61 0.99; O 96: 1.16 -2.18 0.25; O 90: -1.72 -0.13 1.92; O 127: 0.88 -0.25 -2.48; O 132: 2.56 0.82 0.15; O 75: -1.38 1.88 -1.36; O 100: -2.24 -0.88 -1.42; O 91: 1.27 0.28 2.55; Zn 44: -2.56 -1.31 0.61; O 74: 0.60 2.87 0.77; Ga 31: -0.02 3.05 -0.96; Ga 33: -0.41 -0.09 3.21; In 18: 1.77 -2.14 -1.76; Ga 32: -2.49 1.61 1.84; In 27: 2.81 1.07 -1.90; O 146: -1.62 -2.96 1.19; Ga 39: -0.29 -3.60 0.09; In 6: 2.36 2.13 1.76; O 98: -0.21 -3.17 -1.81; O 109: 1.61 2.98 -1.87; O 114: -1.12 2.18 3.04; O 94: 3.42 -1.44 1.46", "about_this_form": ["This form came from a search for H on metal, which usually isn't the lowest at this charge: in r²SCAN a hydroxyl beside a metal–metal bond is often lower."], "atoms": [{"line": "O 1s of atom 127", "is": "the most changed O within 4 Å", "neighbours_(and_how_many_O_each_metal_has)": "Ga at 1.90 Å (3 O), In at 2.21 Å (5 O), In at 2.35 Å (6 O), In at 2.41 Å (6 O)", "from_the_defect_Å": 2.64, "in_the_perfect_film": "Ga at 1.84 Å (4 O), In at 2.15 Å (5 O), In at 2.49 Å (6 O), In at 2.50 Å (6 O)", "moved_from_there_Å": 0.23, "initial-state_shift_in_r²SCAN_eV": 0.06, "of_which_the_change_from_the_perfect_film_eV": -0.25, "shift_with_the_hole_eV": {"r²SCAN": -0.14, "LAK": -0.11, "HSE06": -0.13}}, {"line": "Ga 2p of atom 34", "is": "the nearest metal to an H on metal", "neighbours": "O at 1.86, 1.89 and 1.90 Å; H at 1.60 Å; nearest metal Ga at 2.99 Å", "from_the_defect_Å": 1.6, "in_the_perfect_film": "O at 1.83, 1.84, 1.90 and 1.92 Å; nearest metal Zn at 2.78 Å", "moved_from_there_Å": 0.92, "initial-state_shift_in_r²SCAN_eV": 0.2, "of_which_the_change_from_the_perfect_film_eV": -0.14, "shift_with_the_hole_eV": {"r²SCAN": -0.05, "LAK": -0.05, "HSE06": -0.05}}], "other_atoms_within_4_Å": {"columns": "the atom (and its neighbours), its distance from the defect in Å, its initial-state shift in r²SCAN, and the change in that from the perfect film, in eV", "rows": ["Ga 29 (4 O and 1 H, was 4 O) 2.12 0.28 0.16", "O 96 (InGa2Zn, was InGa2) 2.48 0.31 0.02", "O 90 (Ga2Zn) 2.58 -0.38 -0.03", "O 132 (In2Ga) 2.69 -0.25 -0.05", "O 75 (InGa2) 2.70 -0.02 -0.18", "O 100 (GaZn3) 2.79 0.46 -0.06", "O 91 (InGa2) 2.86 0.28 0.00", "Zn 44 (4 O, was 5 O) 2.94 -0.33 -0.03", "O 74 (InGa2) 3.03 -0.24 0.02", "Ga 31 (4 O) 3.19 -0.05 -0.02", "Ga 33 (4 O) 3.24 0.05 0.02", "In 18 (5 O) 3.29 0.09 0.09", "Ga 32 (5 O) 3.49 -0.27 0.06", "In 27 (6 O) 3.56 0.04 -0.03", "O 146 (InGaZn) 3.58 -0.40 0.04", "Ga 39 (5 O) 3.61 -0.01 0.00", "In 6 (6 O) 3.63 -0.32 -0.01", "O 98 (InGaZn2) 3.66 0.11 -0.01", "O 109 (In2GaZn) 3.87 0.38 -0.02", "O 114 (Ga2Zn) 3.91 -0.16 0.14", "O 94 (InGaZn2) 3.99 0.02 -0.21"]}, "initial-state_shifts_in_r²SCAN_of_the_cell's_91_O": {"mean_change_from_the_perfect_film_of_the_13_within_4_Å_eV": -0.05, "greatest_eV": {"here": 0.6, "at_the_same_sites_in_the_perfect_film": 0.59}, "number_over_+0.8_eV": {"here": 0, "at_the_same_sites_in_the_perfect_film": 0}}, "rough_addition_to_the_shifts_beside_the_defect_if_it_were_alone,_with_no_background_or_free_carriers,_as_a_point_charge_in_the_film's_calculated_static_permittivity_eV": -0.2, "mean_seconds_for_one_hole_on_16_vCPUs,_with_the_last_two_starting_from_r²SCAN's_orbitals": {"the start in PBEsol": 471, "r²SCAN": 706, "LAK": 1121, "HSE06": 3486}, "run_times": ["r²SCAN ground state, with core levels and field gradients, in VASP, 2 runs (161 to 162 atoms): 564 to 582 s each on 16 vCPUs (AMD EPYC, Intel Xeon).", "single points with a core hole in r²SCAN, then LAK, then HSE06, in VASP, 2 runs (162 atoms): 4,533 to 7,039 s each on 16 vCPUs (AMD EPYC).", "LAK ground state, with core levels and field gradients, in VASP (162 atoms): 530 s on 16 vCPUs (Intel Xeon).", "HSE06 ground state, with core levels and field gradients, in VASP (162 atoms): 3,086 s on 16 vCPUs (AMD EPYC)."]}